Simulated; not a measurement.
{"formula": "MnVO4", "space_group": "Cm", "property": "relaxed structure and formation energy", "method": {"name": "r²SCAN+U (U = 1.7 eV on Mn and 1 eV on V)", "program": "dft", "known_error": "On oxides and halides with a U in our tests, it missed measured formation enthalpies by 0.03 eV per atom and volumes by 1% on average. Its competing phases and elements may have used any of our builds. Put on one zero, their energies agreed within 0.13 meV per atom in nine of ten, but about one magnetic run in fifty ended in another state."}, "notes": ["A learned potential took the relaxation's first steps, and DFT finished it. No distortion of lower symmetry was looked for, except any that an order of spins or orbitals brings, so the crystal may be unstable against one.", "The hull is built from a list of measured and predicted phases of these elements, in the same method. Most of those were relaxed by a learned potential and then loosely by DFT, which in a few left the potential's cell as it was.", "The energies of the metals with a U, and of O₂, F₂ and Cl₂, each have a shift that is fitted to measured formation enthalpies.", "A label such as Mn1 counts that element's sites, in the structure's order.", "The formation energy is relative to Mn's fitted energy, V's fitted energy and O₂'s fitted energy.", "Its gap is called direct or indirect in the zone of the magnetic cell, which is 4 times as large as the crystal's primitive cell and folds its bands.", "In our tests on oxides, the gap in r²SCAN with a U missed measured ones by 0.5 eV on average, and was about as often too wide as too narrow.", "r²SCAN+U can choose the wrong magnetic order, or give one to a crystal that really has none."], "caution": "Some of these results are doubtful; see the notes after them.", "structure": {"cell": {"a": 8.968, "b": 6.396, "c": 5.721, "beta": 129.38}, "sites": [["Mn", "2a", 0, 0, 0], ["Mn", "2a", 0.4797, 0, 0.2317], ["V", "2a", 0.038, 0, 0.5323], ["V", "2a", 0.5152, 0, 0.7436], ["O", "2a", 0.2814, 0, 0.7735], ["O", "2a", 0.3154, 0, 0.3284], ["O", "2a", 0.6439, 0, 0.1349], ["O", "2a", 0.6813, 0, 0.6964], ["O", "4b", 0.4879, 0.3124, 0.2509], ["O", "4b", 0.4896, 0.3072, 0.7273]], "relaxed_in": "r²SCAN+U (U = 1.7 eV on Mn and 1 eV on V)", "before_relaxation": {"source": "a calculated one from the Alexandria database", "space_group": "Cc", "cell": {"a": 5.786, "b": 9.566, "c": 5.626, "beta": 120.79}, "sites": [["Mn", "4a", 0, 0.1302, 0], ["V", "4a", 0.0402, 0.3646, 0.553], ["O", "4a", 0.147, 0.2856, 0.3196], ["O", "4a", 0.1663, 0.2263, 0.8079], ["O", "4a", 0.3334, 0.4688, 0.6855], ["O", "4a", 0.3488, 0.0373, 0.1673]]}}, "values": {"formation_energy_eV_per_atom": -2.169, "energy_above_hull_meV_per_atom": 39, "band_gap_eV": 0.96, "gap_is_direct": false, "least_direct_gap_eV": 1.03, "density_g_per_cm3": 4.45, "volume_Å3_per_atom": 10.57, "magnetic_order": "antiferromagnetic", "kind_of_order_is_decided_in_this_method": false, "net_moment_μB_per_formula_unit": 0.0, "dimensions_of_bonding": 3, "is_polar": true, "nearest_neighbours_Å": {"V–O": 1.67, "Mn–O": 1.87}, "neighbours": {"Mn1": "6 O (4 at 1.93 to 1.94 and 2 at 2.19 to 2.21 Å) [MnO₆ octahedron, uneven bonds, angles 77 to 102°]", "Mn2": "6 O at 1.87 to 2.06 Å [MnO₆ octahedron, angles 80 to 100°]", "V1": "5 O (1 at 1.69, 2 at 1.82 and 2 at 1.89 Å) [VO₅ square pyramid]", "V2": "6 O at 1.67 to 2.21 Å [VO₆ octahedron, uneven bonds, angles 78 to 106°]", "O1": "2 V at 1.69 and 2.21 Å and 1 Mn at 2.03 Å", "O2": "1 V at 1.86 Å and 2 Mn at 1.87 and 2.19 Å", "O3": "1 V at 1.75 Å and 1 Mn at 1.87 Å (V–O–Mn 112°)", "O4 and O5": "1 V at 1.67 to 1.82 Å and 2 Mn at 1.93 to 2.21 Å", "O6": "2 V at 1.89 and 1.97 Å and 1 Mn at 1.94 Å"}, "shortest_distances_of_other_pairs_Å": {"Mn–V": 2.74, "V–V": 3.47, "Mn–Mn": 3.51}, "lowest_mixture_of_other_formulas": [{"formula": "MnV2O6", "space_group": "C2/m", "share_of_atoms": 0.75, "formation_energy_eV_per_atom": -2.333, "structure_is_from": "the Materials Project"}, {"formula": "MnO2", "space_group": "P4_2/mnm", "share_of_atoms": 0.25, "formation_energy_eV_per_atom": -1.836, "structure_is_from": "the Materials Project"}], "energy_above_that_mixture_meV_per_atom": 39}, "notes_on_the_results": {"notes": ["The lowest orders lie so close that the rougher and the final runs rank them differently, so the kind of order isn't decided.", "The crystal's relaxation began in space group Cc with 12 atoms in the primitive cell, and didn't keep that symmetry.", "Through its 6 O, Mn1 shares edges with 2 V, and corners with 4 Mn (Mn–O–Mn 125 to 131°) and 4 V. Through its 6 O, Mn2 shares edges with 2 V, and corners with 4 Mn (Mn–O–Mn 125 to 131°) and 3 V. Through its 5 O, V1 shares edges with 2 Mn, and corners with 3 Mn and 3 V (V–O–V 128 to 137°). Through its 6 O, V2 shares edges with 2 Mn, and corners with 4 Mn and 3 V (V–O–V 128 to 137°).", "Another structure of this formula, one from the Materials Project in space group Imma, lies 34 meV per atom below the crystal. That structure has a formation energy of −2.203 eV per atom and 10.6 Å³ per atom, and is listed with 12 atoms in its primitive cell. On its own mesh of k-points, that structure's gap is 1.5 eV in r²SCAN+U (a full calculation may find another magnetic order, and a gap that differs by about 1 eV).", "Against the structure on which the magnetic orders were first compared, the lowest one's relaxation strains the crystal by up to 4.2% and shifts atoms by up to 0.23 Å.", "Occupations of the d shells' natural orbitals, out of 1 for each spin, with U = 1.7 eV on Mn and 1 eV on V: Mn2, majority 0.99 × 2, 0.98, 0.91, 0.47 and minority 0.26, 0.16, 0.10, 0.08, 0.06; Mn1, majority 0.99 × 3, 0.95, 0.49 and minority 0.25, 0.13, 0.07, 0.06 × 2; V1, majority 0.38, 0.37, 0.34, 0.32, 0.29 and minority 0.36, 0.35, 0.29, 0.28, 0.17; V2, majority 0.38, 0.36, 0.33, 0.32, 0.27 and minority 0.37, 0.34, 0.27, 0.26, 0.24.", "The electrons with a U may settle in several states, and this is the lowest that a search found in this cell."]}, "run_times": {"relaxation_and_ground_state": ["The learned potential PET-OMat, first guess at the structure, which DFT may not use (12 atoms): 10 s on 4 vCPUs (AMD EPYC).", "r²SCAN+U single point, 9 runs (12 atoms, spin-polarised): from 19 s to 37 s (both of those: 4×4×4 k-mesh) on 4 vCPUs (Intel Xeon), summing to 4.5 min.", "r²SCAN+U single point, 16 runs (spin-polarised): from 8 s (24 atoms, 81 k-points, light settings) to 51 s (24 atoms, 96 k-points, light settings) on 16 vCPUs, summing to 7.3 min.", "r²SCAN+U search for the lowest filling of the orbitals, 2 runs (12 atoms, 3×3×3 k-mesh, spin-polarised, light settings): 24 to 66 s each on 4 vCPUs (Intel Xeon).", "r²SCAN+U search for the lowest filling of the orbitals (48 atoms, 9 k-points, spin-polarised, light settings): 21 s on 16 vCPUs (Intel Xeon).", "r²SCAN+U relaxation, 10 runs (spin-polarised): from 7 s (12 atoms, 150 k-points, 2 steps) to 4.5 min (48 atoms, 40 k-points, 11 steps) on 16 vCPUs, summing to 15 min.", "r²SCAN+U single point with band energies, 2 runs (48 atoms, 96 k-points, spin-polarised): 91 s (bands at 86 k-points) and 2.0 min (bands at 143 k-points) on 16 vCPUs (AMD EPYC).", "Together these used 7.4 vCPU-hours."]}}